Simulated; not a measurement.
{"formula": "AsS2", "space_group": "P-1", "property": "phonon spectrum", "method": {"name": "harmonic phonons by finite displacements in r²SCAN+rVV10", "program": "The DFT code for the forces and phonopy 4.13 for the interpolation, with our own scripts for the force constants and sums", "known_error": "In our tests of r²SCAN on insulators without moments, the highest optical frequency at Γ, without any longitudinal shift, was typically 1.3% from the measured one (91 crystals) and the entropy at 298 K 1.2% (62), with nine in ten within about 6 and 4%, but one soft polar mode was 30% too low."}, "notes": ["The force constants are from frozen waves at 12 distinct wavevectors, on a superlattice that is at least 11 Å across.", "The LO–TO splitting is from Born charges and ε∞ found by perturbation theory with r²SCAN.", "The sums over the modes are given whether or not the crystal survives to each temperature, and leave out anharmonicity and thermal expansion.", "An instability between the calculated wavevectors could be missed, as could a weak one to a uniform strain.", "The Debye temperature is that of a Debye spectrum with the same mean frequency, and can lie far from the usual one, which rests on the sound waves.", "Wavevectors q are in the reciprocal axes of the conventional cell.", "The remaining notes are on the crystal's structure and ground state.", "The gap in r²SCAN+rVV10 is typically 20 to 30% too narrow, by our tests."], "caution": "Some of these results are doubtful; see the notes after them.", "values": {"has_imaginary_modes": null, "highest_frequency_cm-1": 483, "optical_frequencies_at_gamma_cm-1": [72, 91, 109, 138, 160, 178, 185, 201, 228, 274, 295, 312, 386, 388, 482], "frequencies_at_zone_boundary_cm-1": {"q = (0, 1/2, 1/2)": [6, 48, 58, 76, 100, 118, 142, 162, 166, 174, 200, 259, 285, 294, 327, 386, 398, 481], "q = (0, 1/2, 0)": [16, 40, 55, 78, 94, 110, 137, 153, 173, 183, 202, 231, 289, 292, 306, 385, 391, 483], "q = (0, 0, 1/2)": [38, 49, 58, 74, 97, 120, 138, 157, 173, 174, 198, 266, 276, 302, 319, 386, 402, 481], "q = (1/2, 0, 0)": [62, 68, 81, 88, 92, 114, 140, 144, 173, 188, 202, 228, 261, 300, 332, 377, 392, 481], "q = (1/2, 1/2, 0)": [63, 70, 80, 91, 98, 113, 129, 135, 168, 192, 206, 227, 268, 293, 328, 377, 393, 481], "q = (1/2, 1/2, 1/2)": [72, 73, 73, 78, 98, 121, 134, 149, 171, 195, 196, 232, 265, 292, 319, 380, 390, 480], "q = (1/2, 0, 1/2)": [72, 80, 81, 88, 95, 121, 136, 154, 173, 189, 195, 228, 272, 286, 321, 379, 390, 480]}, "dispersion_cm-1": {"(ζ, 0, 0)": {"ζ = 0": [0, 0, 0, 72, 91, 134, 160, 165, 178, 201, 202, 241, 295, 306, 312, 385, 389, 482], "ζ = 1/8*": [13, 30, 32, 72, 102, 129, 152, 171, 177, 195, 203, 239, 287, 302, 317, 384, 391, 482], "ζ = 1/4": [33, 57, 63, 74, 116, 120, 143, 157, 184, 186, 203, 234, 272, 300, 324, 382, 392, 481], "ζ = 3/8*": [55, 70, 78, 82, 99, 126, 132, 147, 176, 188, 202, 230, 263, 301, 329, 379, 392, 481], "ζ = 1/2": [62, 68, 81, 88, 92, 114, 140, 144, 173, 188, 202, 228, 261, 300, 332, 377, 392, 481]}, "(0, ζ, 0)": {"ζ = 0": [0, 0, 0, 72, 91, 110, 138, 160, 178, 185, 201, 229, 277, 295, 312, 385, 391, 482], "ζ = 1/8*": [6, 11, 20, 74, 91, 110, 138, 159, 176, 186, 201, 230, 278, 295, 311, 385, 391, 482], "ζ = 1/4*": [11, 24, 38, 76, 92, 110, 138, 157, 174, 185, 201, 230, 281, 295, 310, 385, 391, 483], "ζ = 3/8*": [15, 36, 50, 78, 93, 110, 137, 154, 173, 184, 202, 230, 286, 294, 307, 385, 391, 483], "ζ = 1/2": [16, 40, 55, 78, 94, 110, 137, 153, 173, 183, 202, 231, 289, 292, 306, 385, 391, 483]}, "(0, 0, ζ)": {"ζ = 0": [0, 0, 0, 72, 91, 112, 142, 160, 178, 185, 201, 248, 295, 299, 312, 385, 398, 482], "ζ = 1/8*": [12, 18, 30, 71, 90, 114, 142, 160, 174, 185, 200, 250, 293, 298, 314, 386, 398, 482], "ζ = 1/4*": [23, 33, 55, 70, 87, 117, 143, 160, 170, 181, 200, 255, 287, 299, 317, 386, 400, 481], "ζ = 3/8*": [33, 44, 61, 74, 90, 120, 140, 158, 171, 176, 199, 261, 280, 301, 319, 386, 402, 481], "ζ = 1/2": [38, 49, 58, 74, 97, 120, 138, 157, 173, 174, 198, 266, 276, 302, 319, 386, 402, 481]}}, "density_of_states": {"bin_width_cm-1": 25, "percent_of_modes": [1, 5, 10, 9, 7, 8, 9, 8, 4, 4, 3, 8, 5, 1, 0, 11, 0, 0, 0, 6]}, "mean_frequency_cm-1": 206, "mean_frequency_by_element_cm-1": {"As": 150, "S": 234}, "debye_temperature_of_the_mean_frequency_K": 395, "widest_gap_cm-1": 78, "branch_groups": [{"branches": 11, "range_cm-1": [0, 209], "kinetic_energy_percent": {"S": 57, "As": 43}}, {"branches": 4, "range_cm-1": [227, 332], "kinetic_energy_percent": {"S": 81, "As": 19}}, {"branches": 2, "range_cm-1": [377, 402], "kinetic_energy_percent": {"S": 74, "As": 26}}, {"branches": 1, "range_cm-1": [480, 483], "kinetic_energy_percent": {"S": 100}}], "zero_point_energy_meV_per_atom": 38.3, "vibrational_free_energy_meV_per_atom": {"50 K": 37, "100 K": 33, "200 K": 15, "298 K": -13, "600 K": -142, "1000 K": -371}, "vibrational_entropy_J_per_K_mol_atoms": {"50 K": 4.4, "100 K": 11.5, "200 K": 23.4, "298 K": 32.0, "600 K": 48.4, "1000 K": 61.0}, "isochoric_heat_capacity_J_per_K_mol_atoms": {"50 K": 7.0, "100 K": 13.8, "200 K": 20.2, "298 K": 22.5, "600 K": 24.3, "1000 K": 24.7}, "isochoric_specific_heat_at_298_K_J_per_g_K": 0.485, "mean_on_site_force_constant_N_per_m": {"As": 148, "S": 133}, "rms_displacement_along_one_axis_at_298_K_Å": null, "rms_displacement_along_one_axis_at_0_K_Å": null, "rms_displacement_by_axis_at_298_K_Å": null}, "structure": {"cell": {"a": 3.878, "b": 5.65, "c": 7.351, "alpha": 68.69, "beta": 75.16, "gamma": 83.05}, "sites": [["As", "2i", 0.2328, 0.427, 0.2235], ["S", "2i", 0.2674, 0.7641, 0.9393], ["S", "2i", 0.4727, 0.3548, 0.6394]], "relaxed_in": "r²SCAN+rVV10", "starting_structure": "a calculated one from the Alexandria database"}, "ground_state": {"method": "r²SCAN+rVV10", "program": "dft", "energy_above_hull_meV_per_atom": 78, "magnetic_order": "none"}, "notes_on_the_results": {"notes": ["No mode is imaginary at the wavevectors that were calculated. Between them the interpolation dips to 10i cm⁻¹ in a few modes, which is probably its own error. Calculated directly at q = (1/8, 1/8, 1/4), where it gave 9i, the lowest mode is 16 cm⁻¹.", "The mode of 6 cm⁻¹ at q = (0, 1/2, 1/2) is within the calculation's noise of zero, and so might be imaginary.", "The optical frequencies at Γ are without the shift of the longitudinal modes, which takes none above the highest.", "The zone's boundary is listed only where a wave doubles the cell. The softest mode there has 55% of its kinetic energy on S and 45% on As. S moves furthest.", "The displacements are unsettled and may be far off, and the sums at 50 to 200 K are less sure than the rest, since they rest on the longest waves, which the interpolation makes too soft.", "The dispersion's lines are in the reciprocal axes of the conventional cell, and run from Γ up to the wave that doubles the primitive cell. A point with * is interpolated, which is least sure for the lowest branches, and can make a real mode imaginary. At ζ = 0 the longitudinal modes have their shift for that direction. Here the interpolation may well make the lowest modes too soft.", "The remaining notes are on the crystal's structure and ground state.", "Another structure of this formula, one from OQMD in space group C2, whose strongest bonds, judged by their lengths, form layers, lies 62 meV per atom below the crystal.", "Another structure of this formula, one from the Materials Project in space group P2_1, lies 59 meV per atom below the crystal."]}, "run_times": {"this_property": ["r²SCAN+rVV10 single point, 43 runs (6 atoms): from 12 s (160 k-points) to 23 s (192 k-points) on 4 vCPUs (AMD EPYC), summing to 13 min.", "r²SCAN+rVV10 single point, 207 runs: from 7 s (12 atoms, 96 k-points) to 46 s (36 atoms, 36 k-points) on 16 vCPUs (AMD EPYC), summing to 56 min.", "r²SCAN DFPT permittivity and Born charges with their ground state (6 atoms, 120 k-points, further k-points of its own for the field's response): 17 s on 16 vCPUs (AMD EPYC).", "phonopy, phonon spectrum and thermal properties from given force constants, 2 runs (6 atoms): 3 s each on 4 vCPUs (AMD EPYC).", "phonopy, phonon density of states from given force constants (6 atoms): 2 s on 4 vCPUs (AMD EPYC).", "phonopy, phonon dispersion from given force constants (6 atoms): 2 s on 4 vCPUs (AMD EPYC).", "Together these used 16 vCPU-hours."]}}